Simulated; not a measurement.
{"formula": "Cs2Hg3S4", "space_group": "Ibam", "property": "Seebeck coefficient against doping and temperature", "of": {"carriers": "holes"}, "method": {"name": "Boltzmann equation at a constant relaxation time, on r²SCAN's bands with spin–orbit coupling and without rVV10", "program": "The DFT code and BoltzTraP2 26.3.1", "known_error": "In our only tests with gaps over 1 eV in r²SCAN, on three oxides and TiCoSb, whose gaps reach 2.2 eV, it fell short of all 14 measured coefficients, typically by a third. Our checks add no k-points between the lines that a note describes, so a value can occasionally be off by several times what they show, above all where many bands cross near an edge, as in a supercell."}, "notes": ["Each mass is that of one parabolic band with as many holes and the same conductivity or Seebeck coefficient.", "The values without an axis are for grains of all orientations side by side.", "While one sign of carrier conducts, the coefficient depends on how the relaxation time changes with energy, and not on its length. The second set of values has scattering in proportion to the density of states, which in doped crystals missed measurements by more, nearly always falling short, and sometimes had the wrong sign.", "Doping only moves the Fermi level in the static crystal's bands, which is crude at 10²¹ per cm³. Phonon drag and polarons are left out, and whether the crystal can be so doped or so heated isn't calculated.", "The remaining notes are on the crystal's structure and ground state.", "The gap in r²SCAN+rVV10 is typically 20 to 30% too narrow, by our tests."], "caution": "Some of these results are doubtful; see the notes after them.", "structure": {"cell": {"a": 6.252, "b": 11.627, "c": 14.379}, "sites": [["Cs", "8j", 0.2407, 0.3799, 0], ["Hg", "4a", 0, 0, 0.25], ["Hg", "8g", 0, 0.3431, 0.25], ["S", "16k", 0.2215, 0.1326, 0.1414]], "relaxed_in": "r²SCAN+rVV10", "starting_structure": "a measured one from the Crystallography Open Database"}, "values": {"net_doping_per_cm3": [1e+18, 1e+19, 1e+20, 1e+21], "seebeck_coefficient_microvolt_per_K": {"300 K": [730, 532, 335, 155], "600 K": [813, 614, 416, 223], "900 K": [854, 656, 458, 261]}, "seebeck_coefficient_with_scattering_by_density_of_states_microvolt_per_K": {"300 K": [674, 475, 280, 115], "600 K": [794, 596, 399, 216], "900 K": [854, 655, 458, 265]}, "seebeck_coefficient_by_axis_microvolt_per_K": {"a": {"300 K": [757, 559, 362, 170], "600 K": [850, 652, 454, 262], "900 K": [904, 705, 507, 311]}, "b": {"300 K": [724, 525, 330, 154], "600 K": [794, 596, 397, 200], "900 K": [823, 624, 426, 227]}, "c": {"300 K": [721, 523, 326, 146], "600 K": [802, 603, 405, 211], "900 K": [833, 635, 437, 238]}}, "conductivity_over_relaxation_time_1e18_per_ohm_m_s": {"300 K": [0.0049, 0.048, 0.47, 4.0], "600 K": [0.0035, 0.035, 0.35, 3.2], "900 K": [0.0031, 0.031, 0.31, 3.0]}, "conductivity_over_relaxation_time_by_axis_1e18_per_ohm_m_s": {"a": {"300 K": [0.0032, 0.032, 0.31, 3.0], "600 K": [0.0029, 0.029, 0.28, 2.8], "900 K": [0.0031, 0.031, 0.31, 3.2]}, "b": {"300 K": [0.0046, 0.046, 0.44, 3.7], "600 K": [0.003, 0.03, 0.3, 2.8], "900 K": [0.0024, 0.024, 0.24, 2.2]}, "c": {"300 K": [0.0068, 0.068, 0.67, 5.4], "600 K": [0.0046, 0.046, 0.45, 4.2], "900 K": [0.0038, 0.038, 0.38, 3.6]}}, "fermi_level_below_the_valence_band_top_eV": {"300 K": [-0.16, -0.1, -0.04, 0.03], "600 K": [-0.38, -0.26, -0.14, -0.01], "900 K": [-0.61, -0.43, -0.25, -0.07]}, "conductivity_mass_in_electron_masses": {"300 K": [5.8, 5.8, 5.9, 7.0], "600 K": [8.1, 8.1, 8.1, 8.7], "900 K": [9.1, 9.1, 9.1, 9.4]}, "seebeck_mass_in_electron_masses": {"300 K": [6.2, 6.2, 6.3, 6.4], "600 K": [5.9, 5.9, 5.9, 5.8], "900 K": [5.4, 5.4, 5.4, 5.3]}, "highest_power_factor_over_relaxation_time_1e10_W_per_m_K2_s": {"300 K": 9.6, "600 K": 16, "900 K": 20}, "doping_at_that_power_factor_per_cm3": {"300 K": 9e+20, "600 K": 1e+21, "900 K": 1e+21}, "seebeck_coefficient_at_that_power_factor_microvolt_per_K": {"300 K": 166, "600 K": 223, "900 K": 261}, "gap_of_these_bands_eV": 2.29}, "ground_state": {"method": "r²SCAN+rVV10", "program": "dft", "energy_above_hull_meV_per_atom": 0, "magnetic_order": "none"}, "notes_on_the_results": {"notes": ["The holes are so heavy that they may hop rather than move in bands, which the calculation assumes.", "The bands have a gap of 2.29 eV, against a gap of 2.30 eV without spin–orbit coupling.", "Within 0.3 eV of their top, the valence bands have maxima at Γ (one valley), at Γ (one valley, 0.06 eV lower), at the zone-boundary point k = (0.5, 0.5, 0) (one valley, 0.14 eV lower), at the zone-boundary point k = (0.5, 0.5, 0) (2 valleys, 0.17 eV lower) and further off at other points. Here k is in the reciprocal axes of the conventional cell. Valleys with a barrier of under 15 meV between them count as one. Where two bands cross, the interpolation can make the crossing look like a valley.", "The sums count the calculated bands' states within 1.2 eV of the band edges, with BoltzTraP2's limit on the Fermi function's argument (fd._FD_XMAX) set to 60. For the second set, our script finds the mean squared velocity at each energy in bins of 0.005 meV, on up to eight randomly shifted k-meshes.", "BoltzTraP2 interpolated the bands from 661 k-points that symmetry leaves distinct, and misses further points near the edges by about 1 meV. The crystal's lattice planes lie up to 9.0 Å apart, so each k-point near a band edge was put on a line of 16 across the zone, at right angles to those planes. As a check, the sums were repeated with lines of half as many, with other random shifts. That changes the given tables of Seebeck coefficients and conductivities by 1% or less, with a coefficient's size taken as at least 86 μV/K and at most 500.", "The highest power factor is sought among the dopings of 10¹⁷ to 10²¹ per cm³ that give the coefficient the carriers' own sign, and leave the Fermi level within 0.5 eV of the gap. At 600 and 900 K it is still rising at one of those limits."]}, "run_times": {"this_property": ["r²SCAN single point, 2 runs (18 atoms): 14 s (24 k-points) and 23 s (80 k-points) on 4 vCPUs (AMD EPYC).", "r²SCAN single point with band energies, 2 runs (18 atoms, 24 k-points): 8 s (bands at 59 k-points) and 9 s (bands at 19 k-points) on 16 vCPUs (AMD EPYC).", "r²SCAN+SOC single point with band energies, 3 runs (18 atoms, 24 k-points): from 29 s (bands at 20 k-points) to 1.9 min (bands at 91 k-points) on 16 vCPUs (Intel Xeon), summing to 3.4 min.", "r²SCAN+SOC single point with band energies, 3 runs (18 atoms, 24 k-points): from 2.2 min (bands at 180 k-points) to 9.2 min (bands at 181 k-points) on 16 vCPUs (Intel Xeon), summing to 17 min.", "BoltzTraP2, band interpolation and Boltzmann transport, 2 runs (18 atoms, 18 bands): 14 s (311 irreducible k-points) and 16 s (661 irreducible k-points) on 4 vCPUs (AMD EPYC).", "BoltzTraP2, band interpolation and search for valleys (18 atoms, 18 bands, 126 irreducible k-points): 3 s on 4 vCPUs (AMD EPYC).", "Together these used 5.6 vCPU-hours."]}}